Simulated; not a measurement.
{"material": "amorphous Al₆₈La₃₂ oxide", "nominal_atomic_percent": {"Al": 27.2, "La": 12.8, "O": 60.0}, "how_its_cells_were_made": "The learned potential PET-MAD-S 1.6 cooled 6 melts of about 100 atoms (starting temperature 3400 to 3700 K) at 74 to 81 K/ps, with its pressure corrected to DFT's, to 45% of their starting temperature, and then to 300 K in a few ps. VASP, in r²SCAN+rVV10 without spin, then relaxed each glass's atoms and volume at 0 K. Springs kept the hot anions from pairing. So fast a quench leaves more disorder than a real glass has, and the composition may really crystallise or unmix.", "cells": 6, "density": {"method": "The volume that VASP's r²SCAN+rVV10 gave after the learned potential's quench.", "known_error": "It was 4% from the measured density (root mean square) in 45 oxide glasses and dense films.", "g_per_cm3": 4.37}, "thermal_conductivity": {"method": "Calculated by the harmonic theory of Allen and Feldman, in r²SCAN+rVV10 without spin, by our plane-wave PAW DFT code. That relaxed each cell's atoms again at its volume, to 0.003 eV/Å, and found its force constants by perturbation theory, at 500 eV and Γ. They were interpolated to 4×4×4 wavevectors, with the long-ranged forces of the Born charges. A mode's diffusivity sums its couplings to the others by the heat flux, and we gave that sum's delta function a Gaussian's standard deviation of 1.2 to 1.3 meV, which is four spacings of the lower half of the modes. The modes have Bose–Einstein statistics, and the structure is frozen at every temperature. Anharmonicity, the long free paths of sound waves, any electrons' heat and a film's interfaces are left out.", "known_error": "It usually reads low, and it failed its check on films. For about 55 bulk oxide glasses at room temperature, it gave a median 0.8 of the measured value, and 0.65 to 1.1 for eight in ten. About a quarter of those were measured as diffusivities, which we multiplied by our own heat capacities. For 19 oxide and nitride films the median was 0.8 too, but that range was 0.5 to 1.6, and it predicted the changes between one laboratory's films no better than assuming none. In–Zn and In–Ga–Zn oxides read 0.45 to 0.75, and no oxide of Hf or Zr could be checked. Other temperatures are nearly unchecked, and the cold values can be much lower still, as Si₃N₄'s was at 100 K.", "numerical_tests": "In tests on three to fourteen oxide cells each, other k-points, a higher cutoff or HSE06 moved the value at 300 K by under 2%. Twice the atoms moved Al₂O₃'s by 2%, and SiO₂'s by −1 ± 8%. VASP's force constants, with our own sum, agreed within 3% in two cells.", "cautions": ["Some of these results are doubtful; see the notes after them."], "at_300_k_w_per_m_k": 0.888, "its_standard_error_over_the_cells": 0.02, "by_cell_at_300_k_w_per_m_k": {"1": 0.844, "2": 0.889, "3": 0.92, "4": 0.984, "5": 0.848, "6": 0.843}, "thermal_diffusivity_at_300_k_mm2_per_s": 0.4, "by_temperature_w_per_m_k": {"100 K": 0.411, "150 K": 0.59, "200 K": 0.722, "250 K": 0.818, "300 K": 0.888, "400 K": 0.977, "500 K": 1.03, "600 K": 1.06}, "notes_on_the_results": {"cautions": ["In cell 3, some interpolated modes away from Γ are imaginary, and are left out."]}}, "minimum_thermal_conductivity": {"method": "Cahill and Pohl's formula, for comparison, with the speeds of sound from Voigt's averages of VASP's r²SCAN+rVV10 elastic constants. For those a learned potential proposed how the ions follow a strain.", "known_error": "For about 75 oxides and nitrides, the value at 300 K was a median 1.0 times the measured one, and 0.7 to 1.6 for eight in ten. Such cells' Young's moduli average about a fifth under the measured ones, so the speeds are probably a tenth low.", "longitudinal_and_transverse_speeds_km_per_s": [5.52, 2.87], "at_300_k_w_per_m_k": 0.98, "at_high_temperature_w_per_m_k": 1.1}, "thermodynamics": {"method": "Our harmonic sums over the same r²SCAN+rVV10 modes of our DFT code, at constant volume.", "known_error": "They weren't checked against measurements. They leave out anharmonicity, expansion, the glass transition and the configurational entropy.", "heat_capacity_j_per_g_k": {"100 K": 0.197, "150 K": 0.302, "200 K": 0.387, "250 K": 0.455, "300 K": 0.507, "400 K": 0.578, "500 K": 0.62, "600 K": 0.646}, "vibrational_entropy_at_300_k_j_per_k_and_mole_of_atoms": 17.9, "zero_point_energy_mev_per_atom": 77.7}, "vibrations": {"method": "Our sums over the same harmonic r²SCAN+rVV10 modes and Allen–Feldman diffusivities of our DFT code, with the cells pooled. A participation ratio is 1 where all atoms share a mode's energy equally.", "known_error": "They weren't checked against measurements. In four cells of various glasses, VASP's wavenumbers agreed within about 5 cm⁻¹ (root mean square). So small a cell describes the lowest band poorly, and overstates a localised mode's participation ratio.", "columns": ["per cent of the modes", "their mean diffusivity in mm²/s", "per cent of the conductivity at 300 K", "their mean participation ratio at Γ", "per cent of the infrared intensity at Γ, by the Born charges of every cell"], "by_wavenumber_per_cm": {"0 to 100": [8.1, 0.593, 16.9, 0.16, 1.5], "100 to 200": [15.7, 0.444, 23.5, 0.35, 7.5], "200 to 300": [15.2, 0.412, 19.6, 0.46, 9.6], "300 to 400": [14.0, 0.431, 17.0, 0.45, 11.6], "400 to 500": [11.2, 0.383, 10.5, 0.41, 11.6], "500 to 600": [8.7, 0.249, 4.5, 0.3, 10.3], "600 to 700": [9.3, 0.234, 3.6, 0.27, 17.8], "700 to 800": [9.1, 0.216, 2.6, 0.22, 16.6], "800 to 900": [6.6, 0.221, 1.5, 0.17, 10.3], "900 to 1000": [2.0, 0.107, 0.2, 0.06, 3.2], "1000 to 1100": [0.1, 0.015, 0.0, 0.02, 0.1]}}, "dielectric_response": {"method": "Perturbation theory in r²SCAN+rVV10 by our DFT code, on a shifted 2×2×2 mesh, with the ions' part from the harmonic modes at Γ. One soft mode can dominate that part in a cell, so these are medians over every cell.", "known_error": "These weren't themselves checked against measurements. In 356 oxide cells both constants were a median 2% above those of a method in VASP, whose static constant erred by about 25% against measured oxides. That one was 1.6 to 1.8 times too high for five of nine films with much La or Zr, and only 0.4 to 0.6 of the four highest measured constants, those of Nb₂O₅, SrTa₂O₆, LaLuO₃ and a bismuth borate.", "electronic_dielectric_constant": 3.31, "static_dielectric_constant": 13.7, "mean_born_charges_e": {"Al": 2.69, "La": 3.96, "O": -2.07}}, "run_times": ["r²SCAN+rVV10 relaxation, perturbation theory with a field and Allen–Feldman sums in our DFT code, 6 runs (100 atoms): 430 to 529 s each on 16 vCPUs (AMD EPYC)."]}